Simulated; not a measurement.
{"title": "The residual resistivity of LuSi (CrB type) with vacancies on sites of Si, 6.2 for each 100 of all its sites, which is 12% of its Si sites", "composition, at.%": {"Lu": 53.3, "Si": 46.7}, "the perfect crystal": "LuSi (CrB type), Cmcm (63)", "series": ["The residual resistivity of LuSi (CrB type) with vacancies on sites of Si", "The residual resistivity of LuSi (CrB type) with defects, about 6 for each 100 of all the crystal's sites", "The residual resistivity of silicides with vacancies on sites of Si, about 6 for each 100 of all the crystal's sites"], "method": "The Kubo–Greenwood formula, summed by our own script on the levels and velocities of plane-wave PAW DFT in VASP 6.6.1, in r²SCAN, PBEsol and LDA, all on structures that PBEsol relaxed at 400 eV on 2×2×2 k-points. Each method has one self-consistent run on each cell, on 8 other inequivalent k-points, at 400 eV, with a Gaussian smearing of 0.1 eV and the PBE PAW datasets Si and Lu_3. The runs have no spin, and no moments were tried. A periodic cell conducts perfectly by itself, so each one's conductivity, as a mean over directions, was summed with an added scattering rate η of 0.1 to 0.5 eV (a Lorentzian's half width), and fitted to 1/(ρ + aη) + cη. The result is the cells' mean ρ, and the extrapolation is our own. The atoms are at rest, so it leaves out phonons, as well as grain boundaries, surfaces, spin–orbit coupling and localisation beyond the cell.", "structures found by": "Three supercells of different shapes each had 96 Lu and 96 Si sites. In each, 12 random Si atoms were taken out. Each cell was shaken and relaxed on the learned potential PET-MAD, and PBEsol then relaxed its atoms and its cell. The disorder is frozen in, and wasn't annealed. We didn't calculate whether the crystal would hold so much, or would hold it in this form, so a real film may instead have other defects, clusters or a second phase.", "our tests": "We compared about 680 of our results with about 3 defects for each 100 sites, in PBEsol, with the dilute limit by another method and program, which they needn't match exactly. In hosts with ample carriers, about 530 defects with no spin gave a median of 0.99 times that limit, with four fifths between 0.78 and 1.22 times, and all between 0.3 and 2.5. Another 70 weak scatterers, whose limit is under 5 µΩ·cm, gave 0.8 to 2.3 times, and 34 that were run with spin 0.2 to 1.9. In semimetals and other hosts with few carriers, 46 gave 0.1 to 3.3 times. That leaves out the cases that we call unresolved and ten whose guests lay in another place, and no larger amount was compared. The functionals share these errors, so their spread is no bound on them.", "lab check": "This method narrowly passed its lab check on crystals. r²SCAN (or PBEsol, for three with moments) was off by a factor of 1.32 on average, where our limit for passing is 1.35, against the measured residual resistivities of 21 crystals with 2 to 26% of vacancies or solutes. It gave 0.6 to 1.3 times the measured value, but 3.5 times for one nitride whose perfect crystal is unstable. It put in the right order all ten pairs that differ only in amount, and whose measured values differ by over 20%. None had interstitials or exchanged atoms, and none was of NiAl, TiN, Ru, Mo, Rh or Ir.", "results": {"r²SCAN": {"the residual resistivity, in µΩ·cm": 125, "the same from each cell alone, µΩ·cm": [138, 123, 115], "the same from η of 0.2 to 0.6 eV, µΩ·cm": 133, "the same for the perfect crystal, which should give zero, µΩ·cm": 1.0, "states at the Fermi level, per eV and atom": 0.53, "the perfect crystal's states there": 0.41}, "PBEsol": {"the residual resistivity, in µΩ·cm": 127, "the same from each cell alone, µΩ·cm": [139, 127, 114], "the same from η of 0.2 to 0.6 eV, µΩ·cm": 134, "the same for the perfect crystal, which should give zero, µΩ·cm": 1.5, "states at the Fermi level, per eV and atom": 0.59, "the perfect crystal's states there": 0.45}, "LDA": {"the residual resistivity, in µΩ·cm": 127, "the same from each cell alone, µΩ·cm": [140, 128, 113], "the same from η of 0.2 to 0.6 eV, µΩ·cm": 135, "the same for the perfect crystal, which should give zero, µΩ·cm": 1.6, "states at the Fermi level, per eV and atom": 0.61, "the perfect crystal's states there": 0.45}}, "the methods' range, as % of their mean": 2, "the resistivity over the number of defects for each 100 of all the sites, µΩ·cm": {"r²SCAN": 20, "PBEsol": 20, "LDA": 20}, "each element's rough share of the states at the Fermi level within the atoms' spheres, in r²SCAN, %": {"Lu": 88, "Si": 12}, "the relaxed cells, in PBEsol": {"density, g/cm³": 8.52, "the perfect crystal's density, g/cm³": 8.6, "swelling over the perfect crystal with as many sites, % by volume (unsure by 0.5 points or more)": -0.8, "the largest principal strain of any cell against the perfect crystal, at equal volumes, % (unsure by up to 2 points)": 2.0, "rms move of the atoms from their sites, Å": 0.05, "shortest and typical distance from an atom of the first element to the nearest of the second, Å": {"Si–Si": [2.41, 2.45], "Si–Lu": [2.79, 2.83], "Lu–Lu": [3.29, 3.43]}}, "the first cell": {"vectors, Å": [[-14.116, 5.106, 0.003], [-4.027, -10.202, -11.355], [-4.031, -10.2, 11.355]], "atoms, Å": [["Si", -12.1, -5.85, -8.54], ["Si", -16.14, -14.48, 0.93], ["Si", -14.11, -10.98, -0.92], ["Si", -14.11, -9.45, -2.82], ["Si", -14.11, -10.94, 2.85], ["Si", -14.12, -11.01, 6.64], ["Si", -14.11, -9.41, 4.73], ["Si", -12.1, -4.31, -6.65], ["Si", -12.03, -5.88, -0.92], ["Si", -12.07, -4.34, -2.81], ["Si", -12.07, -5.87, 2.81], ["Si", -12.07, -4.28, 0.95], ["Si", -12.1, -4.33, 4.7], ["Si", -16.13, -16.09, -0.94], ["Si", -16.15, -14.56, -2.83], ["Si", -10.12, 0.75, -2.84], ["Si", -10.07, -0.75, 2.84], ["Si", -10.04, 0.78, 0.93], ["Si", -14.11, -11.01, -4.73], ["Si", -8.1, -5.89, -8.51], ["Si", -12.11, -14.5, 0.94], ["Si", -10.09, -11.01, -4.68], ["Si", -10.14, -9.42, -6.58], ["Si", -10.08, -11.01, -0.93], ["Si", -10.09, -9.41, -2.81], ["Si", -10.06, -11.0, 2.83], ["Si", -10.07, -9.42, 0.95], ["Si", -10.06, -11.02, 6.58], ["Si", -10.06, -9.41, 4.71], ["Si", -6.08, -0.78, -0.99], ["Si", -10.04, -9.43, 8.48], ["Si", -8.12, -5.9, -4.76], ["Si", -8.08, -4.31, -6.65], ["Si", -8.05, -4.36, -2.87], ["Si", -8.01, -5.86, 2.88], ["Si", -8.0, -4.3, 0.99], ["Si", -8.1, -5.9, 6.62], ["Si", -8.06, -4.29, 4.77], ["Si", -12.12, -16.1, -0.95], ["Si", -12.11, -14.52, -2.83], ["Si", -10.11, -10.95, -8.47], ["Si", -8.07, -16.1, -0.94], ["Si", -8.06, -14.51, -2.81], ["Si", -8.06, -16.1, 2.83], ["Si", -8.06, -14.51, 0.94], ["Si", -4.03, -5.91, -4.75], ["Si", -8.05, -14.53, 4.72], ["Si", -6.03, -11.0, -4.76], ["Si", -6.06, -9.41, -6.62], ["Si", -6.02, -10.98, -0.98], ["Si", -6.05, -9.44, -2.88], ["Si", -6.03, -10.99, 2.8], ["Si", -6.04, -10.99, 6.62], ["Si", -6.05, -9.44, 4.73], ["Si", -2.05, -0.76, -0.89], ["Si", -4.08, -5.87, -0.99], ["Si", -3.98, -4.31, -2.87], ["Si", -4.04, -5.89, 6.65], ["Si", -4.03, -4.34, 4.76], ["Si", -6.06, -10.99, -8.48], ["Si", -6.12, -9.4, -10.37], ["Si", -18.13, -10.99, -0.96], ["Si", -18.11, -9.41, -2.85], ["Si", -18.14, -10.99, 2.8], ["Si", -18.09, -9.4, 0.93], ["Si", -14.1, -0.76, -4.74], ["Si", -18.12, -9.42, 4.7], ["Si", -16.07, -5.87, -4.72], ["Si", -16.12, -4.3, -6.62], ["Si", -16.11, -5.88, -0.96], ["Si", -16.13, -4.27, -2.83], ["Si", -16.12, -5.89, 2.84], ["Si", -16.17, -4.3, 0.94], ["Si", -16.1, -5.89, 6.62], ["Si", -16.15, -4.29, 4.73], ["Si", -16.15, -5.9, 10.41], ["Si", -16.19, -4.3, 8.52], ["Si", -14.11, -0.75, -0.9], ["Si", -14.16, -0.79, 2.87], ["Si", -14.16, 0.8, 0.99], ["Si", -18.14, -11.0, -4.74], ["Si", -18.1, -9.4, -6.62], ["Si", -16.1, -5.89, -8.51], ["Si", -20.18, -14.5, 0.94], ["Lu", -12.12, -8.75, -8.48], ["Lu", -16.09, -11.61, 0.94], ["Lu", -14.14, -13.85, -0.95], ["Lu", -14.04, -6.54, -2.82], ["Lu", -14.13, -13.83, 2.83], ["Lu", -14.1, -6.48, 0.94], ["Lu", -10.11, -3.68, -4.72], ["Lu", -14.07, -6.53, 4.7], ["Lu", -12.15, -8.82, -4.7], ["Lu", -16.12, -11.64, 4.72], ["Lu", -12.12, -8.76, -0.94], ["Lu", -12.11, -1.43, -2.84], ["Lu", -12.12, -8.75, 2.84], ["Lu", -12.07, -1.41, 0.97], ["Lu", -12.1, -8.82, 6.63], ["Lu", -12.07, -1.43, 4.72], ["Lu", -8.05, 1.42, -1.0], ["Lu", -16.1, -11.66, -2.84], ["Lu", -10.0, -3.74, -0.96], ["Lu", -14.09, -6.57, 8.53], ["Lu", -10.06, -3.63, 2.85], ["Lu", -14.11, -6.55, -10.42], ["Lu", -10.14, -3.69, 6.62], ["Lu", -14.03, -6.47, -6.59], ["Lu", -8.14, -8.76, -8.48], ["Lu", -12.13, -11.61, 0.96], ["Lu", -10.07, -13.87, -4.71], ["Lu", -10.16, -6.54, -6.63], ["Lu", -10.08, -13.87, -0.94], ["Lu", -10.08, -6.56, -2.83], ["Lu", -10.08, -13.87, 2.83], ["Lu", -9.99, -6.54, 0.97], ["Lu", -6.05, -3.68, -4.75], ["Lu", -10.11, -6.54, 4.7], ["Lu", -6.03, -3.65, -0.97], ["Lu", -10.13, -6.55, 8.53], ["Lu", -8.08, -8.77, -4.72], ["Lu", -12.11, -11.64, 4.71], ["Lu", -7.99, -8.8, -0.94], ["Lu", -8.08, -1.47, -2.86], ["Lu", -8.0, -8.74, 2.82], ["Lu", -8.05, -1.42, 0.97], ["Lu", -8.03, -8.77, 6.6], ["Lu", -12.13, -11.63, -6.59], ["Lu", -8.09, -8.76, 10.41], ["Lu", -12.14, -11.66, -2.81], ["Lu", -6.01, -3.62, 2.89], ["Lu", -14.13, -16.72, 0.94], ["Lu", -8.13, -18.97, -0.93], ["Lu", -8.04, -11.65, -2.82], ["Lu", -4.04, -8.77, -8.52], ["Lu", -8.01, -11.63, 0.93], ["Lu", -4.03, -8.76, -4.74], ["Lu", -8.02, -11.66, 4.71], ["Lu", -6.04, -13.87, -4.74], ["Lu", -6.06, -6.55, -6.63], ["Lu", -6.02, -13.86, -0.95], ["Lu", -6.09, -6.54, -2.85], ["Lu", -6.03, -13.86, 2.81], ["Lu", -6.03, -6.47, 0.95], ["Lu", -6.0, -13.86, 6.62], ["Lu", -6.01, -6.54, 4.74], ["Lu", -2.07, -3.65, -0.88], ["Lu", -10.09, -16.72, -2.84], ["Lu", -4.09, -8.74, -0.95], ["Lu", -8.03, -11.64, 8.52], ["Lu", -4.09, -8.8, 2.83], ["Lu", -4.1, -1.38, 0.96], ["Lu", -4.07, -8.76, 6.6], ["Lu", -8.09, -11.65, -6.6], ["Lu", -2.07, -3.65, 2.88], ["Lu", -10.1, -16.75, 0.94], ["Lu", -18.14, -13.86, -0.96], ["Lu", -18.13, -6.54, -2.85], ["Lu", -18.14, -13.84, 2.82], ["Lu", -18.16, -6.54, 0.93], ["Lu", -14.06, -3.65, -4.71], ["Lu", -18.17, -6.55, 4.73], ["Lu", -16.05, -8.75, -4.73], ["Lu", -16.1, -1.43, -6.63], ["Lu", -16.08, -8.76, -0.97], ["Lu", -16.1, -1.41, -2.83], ["Lu", -16.08, -8.75, 2.84], ["Lu", -16.21, -1.43, 0.95], ["Lu", -16.14, -8.76, 6.61], ["Lu", -16.19, -1.43, 4.75], ["Lu", -12.12, 1.44, -0.91], ["Lu", -20.16, -11.64, -2.84], ["Lu", -14.09, -3.63, -0.94], ["Lu", -18.21, -6.47, 8.54], ["Lu", -14.11, -3.64, 2.84], ["Lu", -14.14, 3.66, 0.97], ["Lu", -14.09, -3.68, 6.61], ["Lu", -18.12, -6.54, -6.62], ["Lu", -12.04, 1.44, 2.83], ["Lu", -20.16, -11.64, 0.93]]}, "run_times": ["relaxations with the learned potential PET-MAD, and not DFT, 4 runs (180 to 192 atoms): 31 to 50 s each on 4 vCPUs (AMD EPYC).", "PBEsol relaxation, in VASP, 4 runs (180 to 192 atoms): 2,329 to 3,872 s each on 32 vCPUs (AMD EPYC, Intel Xeon).", "r²SCAN single point with optical matrix elements, in VASP, 6 runs (180 to 192 atoms): 2,814 to 4,932 s each on 32 vCPUs (AMD EPYC).", "PBEsol single point with optical matrix elements, in VASP, 6 runs (180 to 192 atoms): 1,941 to 2,698 s each on 32 vCPUs (AMD EPYC, Intel Xeon).", "LDA single point with optical matrix elements, in VASP, 6 runs (180 to 192 atoms): 2,247 to 4,039 s each on 32 vCPUs (AMD EPYC, Intel Xeon)."]}